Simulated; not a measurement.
{"formula": "Cu2O3", "space_group": "R-3c", "property": "electronic permittivity and Born charges", "method": {"name": "HSE06 perturbation theory, with the ions held, on the structure from r²SCAN, in its magnetic order", "program": "dft", "known_error": "In our tests of HSE06 on 15 magnetic insulators, beside four in which it gave no value or didn't finish, the electronic permittivity was typically 6% from the measured one, and no crystal's mean error was much over 10%, except in two compounds of Eu, whose values were 20 and 51% too high."}, "notes": ["The indices and the reflectance, at normal incidence, hold well below the gap and above the vibrations, and the polarisability is by Clausius and Mossotti's relation. A single permittivity is a mean over directions, and the single index and the reflectance follow from the mean electronic permittivity. The principal indices are listed lowest first, and the birefringence is their spread.", "Tensors have x along a and y in the plane of a and b, and a Born tensor is that of the atom at its site's listed position, with a row for each direction of the field.", "The structure's stability wasn't tested in HSE06.", "The remaining notes are on the crystal's structure and ground state.", "r²SCAN can choose the wrong magnetic order, or give one to a crystal that really has none."], "caution": "Some of these results are doubtful; see the notes after them.", "structure": {"cell": {"a": 4.915, "c": 13.437}, "sites": [["Cu", "12c", 0, 0, 0.1521], ["O", "18e", 0.3055, 0, 0.25]], "relaxed_in": "r²SCAN", "starting_structure": "a calculated one from the Alexandria database"}, "values": {"electronic_permittivity": 14.0, "refractive_index": 3.74, "principal_refractive_indices": [3.591, 3.591, 4.014], "birefringence": 0.424, "reflectance_below_the_gap": 0.334, "electronic_polarisability_Å3_per_formula_unit": 9.08, "electronic_permittivity_tensor": [[12.9, 0, 0], [0, 12.9, 0], [0, 0, 16.1]], "born_charges_e": [{"site": "Cu", "mean": 3.38, "tensor": [[3.13, 0.71, 0], [-0.71, 3.13, 0], [0, 0, 3.87]]}, {"site": "O", "mean": -2.25, "tensor": [[-2.58, 0, 0], [0, -1.59, 0.94], [0, 1.5, -2.58]]}]}, "ground_state": {"method": "r²SCAN", "program": "dft", "energy_above_hull_meV_per_atom": 66, "magnetic_order": "antiferromagnetic"}, "notes_on_the_results": {"notes": ["Where the gap without exact exchange is narrow or closed, as it is here, HSE06's electronic permittivity can be far off.", "The remaining notes are on the crystal's structure and ground state.", "Without a U, the gap in r²SCAN of a compound with moments on an open d shell can be several times too narrow."]}, "run_times": {"this_property": ["HSE06 single point (10 atoms, 108 k-points, spin-polarised): 20 s on 16 vCPUs (AMD EPYC).", "HSE06 DFPT permittivity and Born charges with their ground state (10 atoms, 108 k-points, spin-polarised): 29 min on 16 vCPUs (AMD EPYC).", "HSE06 DFPT permittivity and Born charges with their ground state (10 atoms, 7×7×7 k-mesh, 8×8×8 k-mesh for the field's response in a reduced basis, 2,352-point k-mesh for the sum of the electric susceptibility, 3×3×3 k-mesh for the exact exchange in that response, spin-polarised): 32 min on 32 vCPUs (AMD EPYC).", "PBEsol+U single point, 9 runs (10 atoms, spin-polarised): from 5 s (4×4×4 k-mesh, light settings) to 25 s (100 k-points) on 4 vCPUs (AMD EPYC), summing to 2.1 min.", "PBEsol+U search for the lowest filling of the orbitals, 2 runs (10 atoms, 3×3×3 k-mesh, spin-polarised, light settings): 4 to 5 s each on 4 vCPUs (AMD EPYC).", "PBEsol+U single point with band energies, 2 runs (10 atoms, 432 k-points, spin-polarised): 12 s (bands at 179 k-points) and 15 s (bands at 250 k-points) on 16 vCPUs (AMD EPYC).", "PBEsol+U single point with band energies (10 atoms, 432 k-points, bands at 90 k-points, spin-polarised): 19 s on 4 vCPUs (AMD EPYC).", "Together these used 25 vCPU-hours."]}}